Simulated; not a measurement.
{"formula": "Cs3Bi2Br9", "space_group": "P-3m1", "property": "point defect", "of": {"defect": "Pb on Bi's site"}, "method": {"name": "HSE06 supercell at one k-point, with the atoms held where r²SCAN+rVV10 left them after a search in PBEsol, and corrected for its size", "program": "VASP 6.6.1, with our DFT code for the band gap and the permittivities, and pydefect 0.10.1 for the correction", "known_error": "Only two deep acceptors' levels were checked, which were 0.06 and 0.13 eV deeper than measured; it binds localised holes less deeply than our study in r²SCAN, by up to 2 eV in the widest gaps."}, "notes": ["Spin–orbit coupling is left out, and could move a level in the 6p shell of Pb by half an eV or more, though hardly one in its 6s shell.", "Only the nearest neighbours are listed, so longer bonds may be left out.", "In such a compound of Bi, HSE06's gap may be too wide as well as too narrow, and the levels' depths err with it.", "The remaining notes are on the crystal's structure and ground state.", "Without spin–orbit coupling, the gap in r²SCAN+rVV10 of a compound of Pb, Bi or Po can be far wider than the real one, as it is in PbTe and Bi₂Te₃.", "With spin–orbit coupling a gap in r²SCAN+rVV10 is usually too narrow, so it needn't be nearer the real one than the gap without."], "caution": "Some of these results are doubtful; see the notes after them.", "values": {"host_band_gap_eV": 3.13, "stable_charges": [1, 0, -1], "transition_levels": [{"charges": "+1/0", "above_valence_band_eV": 0.47, "below_conduction_band_eV": 2.67}, {"charges": "0/-1", "above_valence_band_eV": 0.84, "below_conduction_band_eV": 2.29}]}, "structure": {"cell": {"a": 7.896, "c": 9.798}, "sites": [["Cs", "1a", 0, 0, 0], ["Cs", "2d", "1/3", "2/3", 0.336], ["Bi", "2d", "1/3", "2/3", 0.8068], ["Br", "3e", 0.5, 0, 0], ["Br", "6i", 0.1638, 0.8362, 0.6593]], "relaxed_in": "r²SCAN+rVV10", "starting_structure": "a measured one from the Crystallography Open Database"}, "ground_state": {"method": "r²SCAN+rVV10", "program": "our DFT code", "energy_above_hull_meV_per_atom": 0, "magnetic_order": "none"}, "notes_on_the_results": {"notes": ["Charges from +1 to −1 were calculated, in a supercell of 56 atoms whose images lie 9.8 Å apart. There, at one mean-value k-point, away from Γ, VASP relaxed nine defect structures with PBEsol, and then, with r²SCAN+rVV10, the best at each charge that the defect held. A relaxation stops, often at its first step in the second functional, once it is predicted to gain under 4 meV more in the first or 8 meV in the second, and that gain is counted. One that runs out of steps may have up to 50 meV left. The size correction (after Kumagai and Oba) uses a static permittivity taken as 9.5 to 9.7 by axis. In our DFT code's perturbation theory with r²SCAN a polar vibration is too near zero in frequency to fix the permittivity, and that vibration is taken as real and very soft.", "VASP then ran HSE06 on four of the defect's structures and on the perfect cell, with the atoms held. Those are the states that were stable in r²SCAN or might become so, and the hybrid hasn't tested any other charge. The valence-band top is the perfect cell's highest level, moved by r²SCAN's step from its k-point to the true top, and the gap of 3.1 eV is HSE06's by our DFT code. These values leave out spin–orbit coupling, which narrows the ground state's gap by 0.85 eV.", "As the Fermi level rises through the gap, the defect's charge goes from +1 to 0, then −1. (+1/0) lies 0.47 eV above the valence-band top and 2.67 eV below the conduction-band bottom. (0/−1) lies 0.84 eV above the valence-band top and 2.29 eV below the conduction-band bottom.", "Counting from the valence-band top, the study from r²SCAN+rVV10's energies, in the same gap, has (+1/0) unsettled at 0.05 eV; (0/−1) at 1.20 eV. That study's energy at a charge of 0 isn't plain r²SCAN's, whose self-interaction tends to spread a carrier. The trapped hole's energy is taken from its orbital, as calculated in the same structure without that carrier.", "At a charge of −1, it has 6 Br at 2.82 to 3.07 Å, where Bi had 6 Br at 2.73 to 2.96 Å. At a charge of 0, with one unpaired electron and 68% of the atoms' spin on one Pb and three Br, it has 6 Br at 2.74 to 2.97 Å, where Bi had 6 Br at 2.73 to 2.96 Å. At a charge of +1, it has 6 Br at 2.67 to 2.82 Å, where Bi had 6 Br at 2.73 to 2.96 Å.", "With self-interaction taken out, the study in r²SCAN traps a hole 1.20 eV from the valence-band top, at a charge of 0. Methods can differ by half an eV or more on such a carrier, even on one structure.", "Another form of this crystal is 4 meV per atom lower, so this one may be unstable to a distortion that this supercell can't hold."]}, "run_times": {"this_property": ["Our DFT code, r²SCAN single point, 2 runs (14 atoms): 8 s (18 k-points) and 23 s (100 k-points) on 4 vCPUs (AMD EPYC).", "Our DFT code, r²SCAN single point with band energies (14 atoms, 18 k-points, bands at 45 k-points): 11 s on 16 vCPUs (AMD EPYC).", "Our DFT code, r²SCAN single point with band energies (14 atoms, 18 k-points, bands at 15 k-points): 18 s on 4 vCPUs (AMD EPYC).", "Our DFT code, HSE06 single point with band energies (14 atoms, 18 k-points, bands at 2 k-points): 85 s on 16 vCPUs (Intel Xeon).", "Our DFT code, r²SCAN single point with band energies (14 atoms, 36 k-points, bands at 4 k-points): 14 s on 4 vCPUs (Intel Xeon).", "Our DFT code, r²SCAN DFPT Γ-point phonons, permittivity and Born charges with their ground state (14 atoms, 36 k-points, further k-points of its own for the field's response): 56 s on 16 vCPUs (Intel Xeon).", "pydefect, finite-size charge corrections, 17 runs: 2 to 4 s each on 4 vCPUs (AMD EPYC), summing to 47 s.", "Its runs, timed or not, include those on the perfect crystal, and the semilocal search for the defect's structures."]}}